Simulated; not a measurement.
{"formula": "C20H20CoN2O8", "space_group": "P-1", "property": "magnetic ground state among collinear orders", "method": {"name": "r²SCAN+rVV10", "program": "dft", "known_error": "On insulators without a U in our tests, it told rightly whether a magnet has a net moment or is an antiferromagnet in 124 of 135, missed measured ordered moments by 0.4 μB on average, and gave an order to 9 of 22 that really have none. Its competing phases and elements may have used any of our builds. Put on one zero, their energies agreed within 0.13 meV per atom in nine of ten, but about one magnetic run in fifty ended in another state."}, "notes": ["The moments are spins alone, and a site's is that within a sphere whose radius is about 0.4 of its atom's shortest bond.", "A label such as O2 counts that element's sites, in the structure's order.", "Without a U, the gap in r²SCAN+rVV10 of a compound with moments on an open d shell can be several times too narrow."], "caution": "Some of these results are doubtful; see the notes after them.", "structure": {"cell": {"a": 5.604, "b": 7.963, "c": 10.545, "alpha": 105.79, "beta": 96.35, "gamma": 98.38}, "sites": [["N", "2i", 0.0036, 0.1942, 0.1842], ["H", "2i", 0.1299, 0.7733, 0.3893], ["H", "2i", 0.1309, 0.9891, 0.6071], ["H", "2i", 0.2375, 0.5589, 0.2482], ["H", "2i", 0.2563, 0.2398, 0.945], ["H", "2i", 0.3188, 0.7344, 0.8786], ["H", "2i", 0.3305, 0.5173, 0.6673], ["H", "2i", 0.3267, 0.1441, 0.2674], ["H", "2i", 0.3406, 0.3512, 0.4884], ["H", "2i", 0.3846, 0.5436, 0.1064], ["H", "2i", 0.4511, 0.111, 0.9289], ["Co", "1a", 0, 0, 0], ["C", "2i", 0.0019, 0.4372, 0.4343], ["C", "2i", 0.1274, 0.7184, 0.1249], ["C", "2i", 0.1752, 0.7115, 0.795], ["C", "2i", 0.1818, 0.5903, 0.6739], ["C", "2i", 0.184, 0.2218, 0.2866], ["C", "2i", 0.1898, 0.3397, 0.4111], ["C", "2i", 0.2935, 0.8706, 0.4371], ["C", "2i", 0.2925, 0.9925, 0.5595], ["C", "2i", 0.3204, 0.6351, 0.1873], ["C", "2i", 0.5035, 0.8773, 0.3773], ["O", "2i", 0.0886, 0.36, 0.8964], ["O", "2i", 0.2055, 0.8607, 0.0975], ["O", "2i", 0.3257, 0.1493, 0.9815], ["O", "2i", 0.4698, 0.2399, 0.7394]], "relaxed_in": "r²SCAN+rVV10", "starting_structure": "a measured one from the Crystallography Open Database"}, "values": {"magnetic_order": "antiferromagnetic", "kind_of_order_is_decided_in_this_method": true, "net_moment_μB_per_formula_unit": 0.0, "site_moments_μB": {"N": [0.03, -0.03], "Co": [2.61, -2.61], "O2": [0.03, -0.03]}, "list_of_orders": [{"order": "the ground state's order (spins opposed in all of the Co–Co pairs at 5.60 Å, all at 7.96 Å and none at 10.55 Å)", "energy_meV_per_magnetic_atom": -1.0}, {"order": "spins opposed in all of the Co–Co pairs at 5.60 Å, none at 7.96 Å and all at 10.55 Å", "energy_meV_per_magnetic_atom": -1.0}, {"order": "spins opposed in none of the Co–Co pairs at 5.60 Å, all at 7.96 Å and none at 10.55 Å", "energy_meV_per_magnetic_atom": -0.7}, {"order": "spins opposed in none of the Co–Co pairs at 5.60 Å, none at 7.96 Å and all at 10.55 Å", "energy_meV_per_magnetic_atom": -0.6}, {"order": "parallel spins", "energy_meV_per_magnetic_atom": 0}]}, "ground_state": {"method": "r²SCAN+rVV10", "program": "dft", "energy_above_hull_meV_per_atom": 193}, "notes_on_the_results": {"notes": ["By their coarse meshes of k-points, the list's energies can be several meV off.", "Its volume ends 6% smaller than in the measured structure from which it began. The calculation leaves out thermal and zero-point expansion.", "Spins are opposed in all of the Co–Co pairs at 5.60 Å and in all at 7.96 Å. The spins form alternating (1 −1 0) layers, 4.9 Å apart.", "This is the lowest state found from nine collinear starts. The list's distances and energies, per Co, are from rougher runs with fewer k-points, on the structure relaxed from parallel spins. With the full k-points, and relaxed only where that promised a gain, this state lies 1.0 meV per Co below parallel spins. Relaxing this order promised next to no gain, so its structure is the one to which the parallel start relaxed. The list leaves out further states, from −0.4 up.", "Other spin states of Co were relaxed from the one that is given, of a net 3 μB per Co, with any net moment held. They kept its symmetry, so another distortion could lower them. The state of 1 μB lies 79 meV per Co higher."]}}